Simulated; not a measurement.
{"formula": "KAmO4", "space_group": "C2/c", "property": "Bader charges", "method": {"name": "r²SCAN, with Bader's analysis of the density", "program": "our DFT code", "known_error": "In our tests on over 100 crystals, our DFT code's and VASP's mean charges of an element differed by 0.01 e in the median, and by about 0.3 e at most, in perchlorates, where our DFT code's match a calculation with all the electrons."}, "notes": ["Sites are numbered by element in the order of the structure's list, and are given only where an element's atoms differ by 0.05 e or more.", "A Bader charge is not an oxidation state: in a salt it's usually smaller, and in an alloy it also counts how the atoms share the space.", "Our own script averages the atoms' charges, and gives any maximum of the density on a bond between two like atoms of a non-metal or metalloid to those atoms.", "The values leave out spin–orbit coupling.", "The remaining notes are on the crystal's structure and ground state.", "Rough estimates, from structures that learned potentials relaxed, put some other structures of this formula higher, and DFT didn't calculate them.", "Nearly all the compounds of Am from which the hull is built are copies of like elements' compounds, so a missing competing phase is likelier than usual.", "A partly filled 5f shell has several states in r²SCAN, and a calculation can end in one that is up to 0.1 eV per atom above the lowest, with another gap and another ranking of the magnetic orders. In our tests against measurement, r²SCAN bound trivalent americium too weakly, by about 0.8 eV for each Am atom, and tetravalent by 0.4. So it can make americium divalent where it really isn't.", "r²SCAN puts the filled 5f levels of americium too high and the empty ones too low, so the real gap may be much wider than r²SCAN's, as it was by 1.5 to 2 eV in our tests of three dioxides.", "With spin–orbit coupling a gap in r²SCAN is usually too narrow, so it needn't be nearer the real one than the gap without.", "r²SCAN can choose the wrong magnetic order, or give one to a crystal that really has none."], "caution": "The crystal's structure or ground state is in some doubt; see the notes after the results.", "structure": {"cell": {"a": 12.598, "b": 5.487, "c": 5.759, "beta": 110.89}, "sites": [["K", "4e", 0, 0.201, 0.25], ["Am", "4c", 0.25, 0.25, 0], ["O", "8f", 0.1151, 0.3877, 0.9414], ["O", "8f", 0.1843, -0.0487, 0.1845]], "relaxed_in": "r²SCAN", "starting_structure": "a guess, made by putting other elements into another crystal's structure, with its cell estimated from like compounds, by learned potentials and a fit to DFT's volumes"}, "values": {"mean_charges_e": {"K": 0.88, "Am": 2.63, "O": -0.88}, "charges_of_unlike_sites_e": {"O1": -0.78, "O2": -0.97}, "mean_basin_volumes_Å3": {"K": 18.9, "Am": 13.3, "O": 15.2}}, "ground_state": {"method": "r²SCAN", "program": "our DFT code", "energy_above_hull_meV_per_atom": 88, "magnetic_order": "antiferromagnetic", "kind_of_order_is_decided_in_this_method": false}, "notes_on_the_results": {"notes": ["The remaining notes are on the crystal's structure and ground state.", "The ground state's moments on americium are the spins alone, without the orbital moments that spin–orbit coupling brings. The real moments on americium, and their order, may be quite different, or they may vanish.", "The magnetic order is undecided, since the lowest states are too close to rank with confidence."]}, "run_times": {"this_property": ["Our DFT code, r²SCAN single point with Bader charges (24 atoms, 120 k-points, spin-polarised): 30 s on 16 vCPUs (AMD EPYC)."]}}